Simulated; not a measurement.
{"formula": "CaCu6Ge2", "space_group": "P4/mmm", "property": "orbital make-up of the electronic states", "method": {"name": "r²SCAN, with Löwdin's projections of the states", "program": "our DFT code", "known_error": "In our tests on 61 crystals, our DFT code and VASP agreed within 0.05 eV on a centre and 1 point on a share nine times in ten, but another choice of orbitals often changes a share by 10 to 60% of itself, and typically moves a centre by 0.1 eV, or by 0.3 for an early metal's d and 0.7 for a metal's p."}, "notes": ["Our DFT code projects the states on free atoms' orbitals, made orthogonal by Löwdin's method, and our own script averages over energy, so counts and shares are approximate.", "A shell's centre is the mean energy of the middle 80% of its filled states, over all its element's atoms, and its marks are the means around their 10% and 90% points. Its count includes its share of the bonds, so a formally empty shell has one too.", "Energies are from the Fermi level, and states are counted down to −12 eV, or −17 for Ge 4s and Ge 4p. A shell may have gaps between its marks, so its centre is a mean and needn't be a level. Weight in a distant band can pull a mark far out, and the centre too.", "Densities of states are of both spins, and are converged to about 5%, except beside narrow peaks and in dips. Those at the Fermi level are averaged over about 0.1 eV, so beside a steep edge they take in its tail.", "The rest of the states lies in shells that aren't named, such as most elements' outer s, or in no orbital, as between the atoms. Most metals' empty p shells aren't projected on, so their neighbours' counts and shares take in part of that weight.", "The empty d shell of Ca is projected on for the shares, and not for the counts.", "The d shell of Ca is wide enough to take in part of the neighbours' states, so its weight at the Fermi level can be too high."], "values": {"filled_shells": {"Cu 3d": {"electrons_per_atom": 9.8, "centre_eV": -3.13, "lower_mark_eV": -4.5, "upper_mark_eV": -1.9}, "Ge 4s": {"electrons_per_atom": 1.5, "centre_eV": -9.06, "lower_mark_eV": -11.0, "upper_mark_eV": -3.0}, "Ge 4p": {"electrons_per_atom": 3.6, "centre_eV": -3.28, "lower_mark_eV": -6.6, "upper_mark_eV": -0.6}}, "states_at_the_fermi_level_per_eV_per_atom": 0.28, "mean_states_per_eV_per_atom_in_ranges_from_the_fermi_level": {"−1.5 to 0 eV": 0.42, "−0.3 to 0 eV": 0.3, "0 to 0.3 eV": 0.28, "0 to 1.5 eV": 0.26}, "shares_at_the_fermi_level_percent": {"Ge 4p": 28, "Cu 3d": 25, "Ca 3d": 10, "Ge 4s": 4, "the rest": 33}, "states_at_the_fermi_level_per_eV_per_atom_of_its_element": {"Ca 3d": 0.25, "Cu 3d": 0.11, "Ge 4s": 0.048, "Ge 4p": 0.35}}, "structure": {"cell": {"a": 4.101, "c": 7.878}, "sites": [["Ca", "1a", 0, 0, 0], ["Cu", "1b", 0, 0, 0.5], ["Cu", "1d", 0.5, 0.5, 0.5], ["Cu", "4i", 0, 0.5, 0.322], ["Ge", "2h", 0.5, 0.5, 0.1595]], "relaxed_in": "r²SCAN", "starting_structure": "a calculated one from the Alexandria database"}, "ground_state": {"method": "r²SCAN", "program": "our DFT code", "energy_above_hull_meV_per_atom": 48, "magnetic_order": "none"}, "notes_on_the_results": {"notes": ["Within 1.5 eV of the Fermi level the density of states, per eV and atom and averaged over about 0.1 eV, is highest (0.57) at −1.35 eV. Within 1.5 eV of the Fermi level it is lowest (0.23) at the upper end of that range."]}, "run_times": {"this_property": ["Our DFT code, r²SCAN single point with density of states, 2 runs (9 atoms, 405 k-points, 2,304-point k-mesh for the density of states): 17 to 18 s each on 16 vCPUs (AMD EPYC).", "Of these, the runs added for the analysis of the shells (methods run: r²SCAN) used 4.8 vCPU-minutes.", "Of these, the runs added for the analysis of the Fermi level (methods run: r²SCAN) used 4.5 vCPU-minutes.", "A calculation may also rest on runs that weren't added for it."]}}